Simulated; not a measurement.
{"formula": "LaP", "space_group": "Fm-3m", "property": "surface energy and work function", "of": {"face": "(1 1 0)", "termination": "LaP, with LaP at 2.14 Å beneath it as cut"}, "method": {"name": "r²SCAN+rVV10 on a slab", "program": "dft", "known_error": "In our r²SCAN tests, work functions were 0.2 eV too low on average and up to 0.7 (37 faces of 16 crystals), and five elements' mean surface energies within 21% of measurement; compounds' are untested."}, "notes": ["The surface stress is rough: in our test on one face of a metal, it went from 0.8 to 1.9 N/m with the mesh and the thickness.", "The cut breaks 15.5 La–P (3.03 Å) bonds per nm², for the two new faces together.", "The slab is bare and stoichiometric. A learned potential (PET-OMat) chose its cut and starting positions, from which r²SCAN+rVV10 relaxed it. A reconstruction may have been missed, and no other thickness was tried."], "caution": "The crystal's structure or ground state is in some doubt; see the notes after the results.", "structure": {"cell": {"a": 6.05}, "sites": [["La", "4a", 0, 0, 0], ["P", "4b", 0.5, 0.5, 0.5]], "relaxed_in": "r²SCAN+rVV10", "starting_structure": "a measured one from the Crystallography Open Database", "slab": {"atoms": 14, "thickness_A": 15.0, "surface_cell": {"a": 4.28, "b": 6.05, "gamma": 90.0}}}, "values": {"surface_energy_J_per_m2": 1.46, "work_function_eV": 3.35, "tensile_surface_stress_averaged_over_directions_N_per_m": 1.0, "outer_atoms_move_out_from_slab_middle_A": {"La": -0.14, "P": -0.1}}, "ground_state": {"method": "r²SCAN+rVV10", "program": "dft", "energy_above_hull_meV_per_atom": 0, "magnetic_order": "none"}, "notes_on_the_results": {"notes": ["Another cut of this face gives 1.18 J/m².", "The remaining notes are on the crystal's structure and ground state.", "The ground state's bands, in r²SCAN+rVV10, touch or overlap only slightly, and that functional can close a real gap."]}, "run_times": {"this_property": ["The learned potential PET-OMat, first guess at the structure, which DFT may not use (2 atoms): 6 s on 4 vCPUs (AMD EPYC).", "The learned potential PET-OMat, screening and relaxations of candidate slabs, 3 runs (at most 112 atoms): from 19 s (1 face) to 41 s (8 faces) on 16 vCPUs (Intel Xeon), summing to 80 s.", "r²SCAN+rVV10 relaxation in a fixed cell, 5 runs (cell with vacuum): from 10 s (10 atoms, 81 k-points, 4 steps) to 30 s (28 atoms, 30 k-points, 4 steps) on 16 vCPUs, summing to 1.7 min.", "r²SCAN+rVV10 single point, 5 runs: from 31 s (2 atoms, 3,627 k-points) to 66 s (4 atoms, 1,976 k-points) on 4 vCPUs, summing to 3.6 min.", "r²SCAN+rVV10 single point, 4 runs (cell with vacuum): from 14 s (14 atoms, 117 k-points) to 38 s (28 atoms, 63 k-points) on 16 vCPUs (AMD EPYC), summing to 95 s.", "r²SCAN+rVV10 single point with band energies, 3 runs (cell with vacuum): from 29 s (16 atoms, 104 k-points, bands at 26 k-points) to 38 s (28 atoms, 63 k-points, bands at 16 k-points) on 16 vCPUs (AMD EPYC), summing to 98 s.", "Together these used 1.9 vCPU-hours.", "These runs were for 5 cuts of its faces together."]}}